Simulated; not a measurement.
{"formula": "SrIn2Se4", "space_group": "Cccm", "property": "orbital make-up of the electronic states", "method": {"name": "r²SCAN+rVV10, with Löwdin's projections of the states", "program": "our DFT code", "known_error": "In our tests on 61 crystals, our DFT code and VASP agreed within 0.05 eV on a centre and 1 point on a share nine times in ten, but another choice of orbitals often changes a share by 10 to 60% of itself, and typically moves a centre by 0.1 eV, or by 0.3 for an early metal's d and 0.7 for a metal's p."}, "notes": ["Our DFT code projects the states on free atoms' orbitals, made orthogonal by Löwdin's method, and our own script averages over energy, so counts and shares are approximate.", "A shell's centre is the mean energy of the middle 80% of its filled states, over all its element's atoms, and its marks are the means around their 10% and 90% points. Its count includes its share of the bonds, so a formally empty shell has one too.", "Energies are from the valence-band top, and states are counted down to −17 eV. A shell may have gaps between its marks, so its centre is a mean and needn't be a level. Weight in a distant band can pull a mark far out, and the centre too.", "The shares of the highest filled and the lowest empty state are means over any states that are degenerate with them. Those within 0.3 eV can differ, since a flatter band nearby can outweigh that state.", "The rest of the states lies in shells that aren't named, such as most elements' outer s, or in no orbital, as between the atoms. At the lowest empty state it is so large that the named shells are a poor description. Most metals' empty p shells aren't projected on, so their neighbours' counts and shares take in part of that weight.", "The empty d shell of Sr is projected on for the shares, and not for the counts.", "The d shell of Sr is wide enough to take in part of the neighbours' states, so its weight in the filled states can be too high.", "These states are calculated without spin–orbit coupling, which would split In 5p and Se 4p.", "The remaining notes are on the crystal's structure and ground state.", "The gap in r²SCAN+rVV10 is typically 20 to 30% too narrow, by our tests."], "caution": "The crystal's structure or ground state is in some doubt; see the notes after the results.", "structure": {"cell": {"a": 6.765, "b": 10.898, "c": 11.023}, "sites": [["Sr", "4a", 0, 0, 0.25], ["In", "8l", 0.003, 0.2725, 0], ["Se", "8k", 0.25, 0.25, 0.1805], ["Se", "8l", 0.2209, 0.9293, 0]], "relaxed_in": "r²SCAN+rVV10", "starting_structure": "a calculated one from the Alexandria database"}, "values": {"filled_shells": {"In 5s": {"electrons_per_atom": 1.0, "centre_eV": -5.49, "lower_mark_eV": -12.2, "upper_mark_eV": -3.2}, "In 5p": {"electrons_per_atom": 1.6, "centre_eV": null, "lower_mark_eV": null, "upper_mark_eV": -1.2}, "Se 4p": {"electrons_per_atom": 4.8, "centre_eV": -1.7, "lower_mark_eV": -4.3, "upper_mark_eV": -0.5}}, "shares_within_0.3_eV_of_the_valence_band_top_percent": {"Se 4p": 94, "Sr 4d": 2, "In 5p": 2, "the rest": 2}, "shares_within_0.3_eV_of_the_conduction_band_bottom_percent": {"In 5s": 43, "Se 4p": 32, "Sr 4d": 8, "In 5p": 6, "the rest": 11}, "shares_of_the_highest_filled_state_percent": {"Se 4p": 95, "In 5p": 2, "Sr 4d": 1, "the rest": 2}, "shares_of_the_lowest_empty_state_percent": {"Se 4p": 29, "In 5s": 28, "In 5p": 1, "the rest": 42}}, "ground_state": {"method": "r²SCAN+rVV10", "program": "our DFT code", "energy_above_hull_meV_per_atom": 9, "magnetic_order": "none"}, "notes_on_the_results": {"notes": ["Part of In 5p lies far down, among the s bands, which pull its lower mark down to −12.3 eV, and can pull its centre too, which comes out at −5.12 eV, so neither is given as a value.", "The remaining notes are on the crystal's structure and ground state.", "The crystal lies 9 meV per atom above another structure of this formula, one from the Materials Project in space group Fddd."]}, "run_times": {"this_property": ["Our DFT code, r²SCAN+rVV10 single point with density of states, 2 runs (14 atoms, 75 k-points, 500-point k-mesh for the density of states): 31 to 38 s each on 16 vCPUs (AMD EPYC).", "Of these, the runs added for the analysis of the shells (methods run: r²SCAN+rVV10) used 8.3 vCPU-minutes.", "Of these, the runs added for the analysis of the band edges (methods run: r²SCAN+rVV10) used 10 vCPU-minutes.", "A calculation may also rest on runs that weren't added for it."]}}